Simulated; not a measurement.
{"formula": "Ba2InGa2Sb4", "space_group": "C2/m", "property": "optical response and colour of a metal", "method": {"name": "r²SCAN+rVV10", "program": "dft", "known_error": "In our tests on 21 metals, its reflectance near 633 nm missed the measured one by 4 percentage points in the median, but by 19 to 28 in copper, TiN and AuAl₂, and in an earlier test by 38 in VN."}, "notes": ["The spectrum is that of independent particles, without local fields or spin–orbit coupling. The free electrons' damping isn't calculated, but taken as 0.1 eV. The transitions between bands are smeared by 0.1 eV, and their lifetimes, which would smooth peaks and dips, are left out.", "A reflectance is a flat surface's at normal incidence, and the colour is that of its mirror reflection in daylight. They and ε are means over polarisations. The film is free-standing and has that mean ε, and the sunlight is AM1.5G. The sphere is far smaller than the wavelength, and a value for a range is a mean over photon energy. The dip is the lowest clear local minimum from 390 to 750 nm, and its place is only rough.", "The lowest plasmon is taken as the first energy at which ε₁ rises through zero with an ε₂ under 2, or under 5 if that zero is sharp. The strongest peak of energy loss can lie far higher. Over 8 eV ε₁ often grazes zero, so the plasmon can be many eV wide, and another zero could have counted. Its energy hasn't been tested against measurement."], "values": {"unscreened_plasma_energy_of_free_electrons_eV": 2.97, "least_unscreened_plasma_energy_over_polarisations_eV": 2.14, "polarisation_of_plasmon_and_onset": "in the direction in which the crystal conducts best", "lowest_plasmon_eV": 11.84, "interband_onset_eV": null, "reflectance_percent": {"450 nm": 48, "550 nm": 47, "633 nm": 45, "650 nm": 44}, "permittivity_at_633_nm": {"ε1": 9.2, "ε2": 16}, "dip_in_reflectance": {"wavelength_nm": 690, "reflectance_percent": 44}, "interband_ε2": {"0.5 eV": 30, "0.75 eV": 23, "1 eV": 18, "1.25 eV": 16, "1.5 eV": 18, "2 eV": 17, "3 eV": 15, "5 eV": 7.6}, "colour_CIELAB": {"L*": 74, "a*": -2, "b*": -1, "C*": 2}, "sunlight_absorbed_by_an_opaque_piece_percent": 51, "daylight_through_a_10_nm_film_percent": 24, "width_of_hyperbolic_range_eV": 0.0, "absorption_of_a_small_sphere_in_water_um2_per_um3": {"400 to 700 nm": 13, "700 to 1350 nm": 6.2}, "mean_interband_ε2_from_800_to_2500_nm": 20}, "structure": {"cell": {"a": 16.982, "b": 4.987, "c": 7.067, "beta": 112.79}, "sites": [["Ba", "4i", 0.1394, 0, 0.5919], ["In", "2a", 0, 0, 0], ["Ga", "4i", 0.3333, 0, 0.0217], ["Sb", "4i", 0.2002, 0, 0.167], ["Sb", "4i", 0.5, 0, 0.278]], "relaxed_in": "r²SCAN+rVV10", "starting_structure": "a calculated one from the Alexandria database"}, "ground_state": {"method": "r²SCAN+rVV10", "program": "dft", "energy_above_hull_meV_per_atom": 55, "magnetic_order": "none"}, "notes_on_the_results": {"notes": ["The free electrons' plasma energy is 2.97 eV (3.5 along b, 3.1 at 28° from c and 2.1 at 51° from a). The plasmon is given for light polarised in the direction in which the crystal conducts best. That polarisation's ε₁ first rises through zero at 0.66 eV, but with an ε₂ of 13 that is too damped to count as a plasmon. The lowest zero that is sharp, or has little loss, is the plasmon at 11.84 eV.", "Up to 8 eV, the mean ε₂ of the transitions between bands has a local peak of 19 at 2.4 eV. For light polarised in the direction in which the crystal conducts best, the ε₂ of the transitions between bands is already over 1 at 0.3 eV, the lowest energy that is looked at, so no onset is given. A clear window, in which it stays under 1 just above the plasmon, is looked for only where the plasmon lies under 5 eV.", "At 633 nm, depending on the polarisation, the reflectance runs from 41 to 49%, a contrast of 8 points.", "The absorption of a small sphere of it in water has no strong, clear peak between 0.5 and 5 eV, but rises to 67 μm² per μm³ by 5 eV. The sphere's plasmon needs ε₁ near −3.5 and a small ε₂.", "From 2.65 eV to 3.91 eV, ε₁ is negative for one polarisation and positive for another, and that is the widest of several such stretches. But to count as hyperbolic it has to be larger in size than ε₂ in both, and no such range is 0.05 eV wide. Within that stretch it comes nearest at 3.45 eV, where ε is −4.2 + 17i along b and 3.7 + 15i perpendicular to the ab plane."]}, "run_times": {"this_property": ["r²SCAN+rVV10 single point with independent-particle optics (9 atoms, 243 k-points, 146 bands, k·p interpolation between the k-points): 60 s on 16 vCPUs (AMD EPYC)."]}}